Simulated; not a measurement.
{"formula": "BiSiTe3", "space_group": "P-31m", "property": "point defect", "of": {"defect": "interstitial H"}, "method": {"name": "DD-RSH-CAM supercell at one k-point, with the atoms held where r²SCAN+rVV10 left them after a search in PBEsol, and corrected for its size", "program": "VASP 6.6.1, with our DFT code for the band gap and the permittivities, and pydefect 0.10.1 for the correction", "known_error": "Hydrogen's levels were 0.13 eV from measured ones on average in eight semiconductors."}, "notes": ["Charges from +1 to −1 were calculated, in a supercell of 50 atoms whose images lie 10.3 Å apart. There, at one mean-value k-point, away from Γ, VASP relaxed 13 defect structures with PBEsol, and then, with r²SCAN+rVV10, the best at each charge that the defect held. A relaxation stops, often at its first step in the second functional, once it is predicted to gain under 4 meV more in the first or 8 meV in the second, and that gain is counted. One that runs out of steps may have up to 50 meV left. The size correction (after Kumagai and Oba) uses a static permittivity of 10 to 34 by axis.", "Only its likeliest places were calculated, so a lower one may have been missed. Only the nearest neighbours are listed, so longer bonds may be left out.", "The remaining notes are on the crystal's structure and ground state.", "The ground state's two gaps alone don't show whether spin–orbit coupling has inverted the bands.", "Without spin–orbit coupling, the gap in r²SCAN+rVV10 of a compound of Pb, Bi or Po can be far wider than the real one, as it is in PbTe and Bi₂Te₃.", "With spin–orbit coupling a gap in r²SCAN+rVV10 is usually too narrow, unless the bands are inverted, so it needn't be nearer the real one than the gap without."], "structure": {"cell": {"a": 7.294, "c": 7.306}, "sites": [["Bi", "2c", "1/3", "2/3", 0], ["Si", "2e", 0, 0, 0.1584], ["Te", "6k", 0.3265, 0, 0.2725]], "relaxed_in": "r²SCAN+rVV10", "starting_structure": "a calculated one, made by putting other elements into a structure from the Materials Project or the Crystallography Open Database and relaxing it with the learned potential PET-OMat"}, "values": {"host_band_gap_eV": 1.15, "stable_charges": [1, -1], "transition_levels": [{"charges": "+1/-1", "above_valence_band_eV": 0.4, "below_conduction_band_eV": 0.74}]}, "ground_state": {"method": "r²SCAN+rVV10", "program": "our DFT code", "energy_above_hull_meV_per_atom": 0, "magnetic_order": "none"}, "notes_on_the_results": {"notes": ["VASP then ran DD-RSH-CAM on three of the defect's structures and on the perfect cell, with the atoms held. Those are the states that were stable in r²SCAN or might become so, and the hybrid hasn't tested any other charge. The valence-band top is the perfect cell's highest level, moved by r²SCAN's step from its k-point to the true top, and the gap of 1.1 eV is DD-RSH-CAM's by our DFT code. These values leave out spin–orbit coupling, which narrows the ground state's gap by 0.71 eV. DD-RSH-CAM's share of exact exchange falls from 100% at short range to 8% at long range, which is the inverse of the crystal's electronic permittivity, and is half way between at 0.4 Å.", "As the Fermi level rises through the gap, the defect's charge goes from +1 to −1. (+1/−1) lies 0.40 eV above the valence-band top and 0.74 eV below the conduction-band bottom. It takes more than one electron at once (negative U), and there the charge 0 lies 0.39 eV higher by a hydrogen-like estimate.", "Counting from the valence-band top, the study from r²SCAN+rVV10's energies, in HSE06's gap of 1.2 eV, has (+1/−1) at 0.38 eV. That puts (+1/−1) 0.80 eV below HSE06's conduction-band bottom.", "At a charge of +1, it has 2 Te at 1.87 to 2.08 Å. At a charge of −1, it has 1 Si at 1.50 Å."]}, "run_times": {"this_property": ["Our DFT code, r²SCAN DFPT permittivity and Born charges with their ground state (10 atoms, 81 k-points, 375-point k-mesh for the density and further k-points of its own for the field's response): 6.7 min on 4 vCPUs (Intel Xeon 6975P-C).", "Our DFT code, RPA@r²SCAN dielectric matrix at one q-point with its ground state (10 atoms, 3 k-points, 1,404 empty bands, 150 eV screening cutoff): 19 s on 16 vCPUs (AMD EPYC).", "Our DFT code, DD-RSH-CAM single point (10 atoms, 4×4×4 k-mesh): 62 s on 16 vCPUs (Intel Xeon).", "Our DFT code, DD-RSH-CAM's screened stand-in single point with band energies (10 atoms, 4×4×4 k-mesh, bands at 2 k-points): 1.8 min on 16 vCPUs (Intel Xeon).", "Our DFT code, r²SCAN single point, 2 runs (10 atoms): 8 s (4×4×4 k-mesh) and 16 s (5×5×5 k-mesh) on 4 vCPUs (Intel Xeon).", "Our DFT code, r²SCAN single point with band energies, 3 runs (10 atoms, 4×4×4 k-mesh): from 8 s (bands at 10 k-points) to 12 s (bands at 34 k-points) on 4 vCPUs, summing to 29 s.", "Our DFT code, HSE06 single point with band energies (10 atoms, 4×4×4 k-mesh, bands at 2 k-points): 2.0 min on 16 vCPUs (Intel Xeon).", "Our DFT code, r²SCAN DFPT Γ-point phonons, permittivity and Born charges with their ground state (10 atoms, 81 k-points, 375-point k-mesh for the density and further k-points of its own for the field's response): 5.4 min on 4 vCPUs (AMD EPYC).", "pydefect, finite-size charge corrections, 15 runs: 2 to 3 s each on 4 vCPUs (AMD EPYC), summing to 38 s.", "Its runs, timed or not, include those on the perfect crystal, and the semilocal search for the defect's structures."]}}